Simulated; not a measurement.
{"formula": "Mo", "space_group": "Im-3m", "property": "dilute substitutional solute", "of": {"solute": "Sr"}, "method": {"name": "r²SCAN supercell, relaxed in a fixed cell and corrected for its strain", "program": "dft", "known_error": "In pure non-magnetic metals, plain r²SCAN missed 22 measured heats of solution by 0.13 eV on average and up to 0.5, 32 changes of volume by 0.6 Å³ and up to 3.8, with transition metals' the worst, and 18 bindings with a vacancy by 0.07 eV and up to 0.2, and all three heats at saturation were 0.3 to 0.7 eV too high."}, "notes": ["One atom of Sr took the place of one of Mo in a supercell of 54 atoms that repeats every 9.5 Å, and the atoms were relaxed in the fixed cell.", "No site between the atoms was calculated. Each relaxation kept its starting symmetry, so a lower form with less would have been missed. Zero-point motion and the entropy of vibrations are left out."], "values": {"replaces": "Mo", "heat_of_solution_from_its_element_eV": 4.81, "heat_of_solution_at_saturation_eV": 4.81, "change_of_volume_Å3_per_solute_atom": 9.0, "strongest_binding_with_a_neighbouring_vacancy_eV": 1.36}, "structure": {"cell": {"a": 3.151}, "sites": [["Mo", "2a", 0, 0, 0]], "relaxed_in": "r²SCAN", "starting_structure": "a measured one from the Crystallography Open Database"}, "ground_state": {"method": "r²SCAN", "program": "dft", "energy_above_hull_meV_per_atom": 0, "magnetic_order": "none"}, "notes_on_the_results": {"notes": ["Its heat of solution is 4.81 eV, counted from fcc Sr (space group Fm-3m, ferromagnetic in r²SCAN, unlike the real metal; the moments lower it by about 8 meV per atom). None of the compounds of Sr that were calculated would form first, so the heat at saturation is the same. The higher that is, the less dissolves.", "Relaxing moves the nearest atoms: 14 Mo by 0.07 Å outwards on average. By the cell's stress and the host's bulk modulus, each atom of Sr would swell the crystal by 9.0 Å³, or 57% of a mean atom's volume. For the fixed cell's strain, 0.05 eV has been taken off its energy there. No moment was put on the solute.", "Its binding energy with a vacancy of Mo at 2.73 Å is 1.36 eV, so they attract. There the Sr moves 1.44 Å towards the empty site, which is 53% of the way. With other neighbours it is 0.03 eV for Mo at 3.15 Å. Each is counted from the solute and the vacancy in cells of their own, with every cell corrected for its strain."]}, "run_times": {"this_property": ["Choice of a supercell: 3 s on 16 vCPUs (Intel Xeon).", "r²SCAN single point, 3 runs (1 atom, 24×24×24 k-mesh): 4 to 5 s each on 4 vCPUs (AMD EPYC), summing to 14 s.", "r²SCAN single point, 8 runs: from 22 s (54 atoms, 3×3×3 k-mesh, spin-polarised) to 2.6 min (53 atoms, 256 k-points) on 16 vCPUs (AMD EPYC), summing to 8.7 min.", "r²SCAN relaxation in a fixed cell, 8 runs (3×3×3 k-mesh): from 13 s (53 atoms, 5 steps) to 1.8 min (53 atoms, 11 steps) on 16 vCPUs (AMD EPYC), summing to 4.7 min.", "Together these used 3.6 vCPU-hours.", "Its runs, timed or not, include those on the perfect crystal, but not any shared ones behind its elements' energies and its competing phases."]}}